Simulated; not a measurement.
{"formula": "Ba5V5O14", "space_group": "C2/m", "property": "band gap", "method": {"name": "HSE06, without phonons or spin–orbit coupling", "program": "dft", "known_error": "In our tests on seven magnetic oxides of Ti or V, HSE06's gap was 0.9 to 2.2 eV wider than the measured one."}, "notes": ["The least direct gap is taken within one spin.", "HSE06 can hold up moments and open a false gap in a compound that is really a metal, as many with one d electron or a mixed valence are.", "Coordinates of k are in the reciprocal axes of the conventional cell.", "The remaining notes are on the crystal's structure and ground state.", "r²SCAN+U can choose the wrong magnetic order, or give one to a crystal that really has none.", "With a U, an order of the d orbitals can distort a crystal far more than it really does."], "caution": "The crystal's structure or ground state is in some doubt; see the notes after the results.", "values": {"band_gap_eV": 0.99, "gap_type": "indirect", "valence_top_at": "zone-boundary point k = (1, 0, −0.5)", "conduction_bottom_at": "zone-boundary point k = (0.5, 0.5, 0)", "least_direct_gap_eV": 1.04, "least_direct_gap_at": "zone-boundary point k = (1, 0, −0.5)", "sizes_of_the_largest_moments_within_atomic_spheres_μB": {"V": 1.86}}, "structure": {"cell": {"a": 10.06, "b": 5.773, "c": 12.056, "beta": 90.17}, "sites": [["Ba", "2a", 0, 0, 0], ["Ba", "4i", 0.3331, 0, 0.5701], ["Ba", "4i", 0.3337, 0, 0.2395], ["V", "2c", 0, 0, 0.5], ["V", "4i", 0.0019, 0, 0.2873], ["V", "4i", 0.3324, 0, 0.8689], ["O", "4i", 0.1545, 0, 0.3963], ["O", "4i", 0.1696, 0, 0.816], ["O", "4i", 0.3332, 0, 0.009], ["O", "8j", 0.0761, 0.2268, 0.6016], ["O", "8j", 0.0861, 0.2554, 0.1839]], "relaxed_in": "r²SCAN+U (U = 1 eV on V)", "starting_structure": "a calculated one from the Materials Project"}, "ground_state": {"method": "r²SCAN+U", "program": "dft", "energy_above_hull_meV_per_atom": 3, "band_gap_eV": 0.37, "magnetic_order": "ferromagnetic", "kind_of_order_is_decided_in_this_method": false}, "notes_on_the_results": {"notes": ["Both edges belong to the majority spin.", "HSE06 was started in more than one way, since it can stay in whichever state of an open shell it begins with.", "The run that is given began from a filling of the orbitals that a search in PBEsol+U had found, with a U on the d or f orbitals in its semilocal first stage alone.", "It ends 5.2 meV per atom below the state that HSE06 reaches from r²SCAN+U's moments alone, on the same structure.", "The remaining notes are on the crystal's structure and ground state.", "The crystal's structure is within 0.1 Å of space group P-3m1.", "The crystal's relaxation began in space group P-3m1 with 24 atoms in the primitive cell, and didn't keep that symmetry.", "The lowest calculated mixture of competing phases rests on the fitted energy of V, with which that metal's compounds are usually off by 0.1 eV for each of its atoms, and seldom by over 0.3. Alloys and other metal-rich compounds of V are left out in r²SCAN+U, and one of them might lower the mixture.", "The magnetic order is undecided, since the lowest states are too close to rank with confidence."]}, "run_times": {"this_property": ["HSE06 single point with band energies, 2 runs (24 atoms, 24 k-points, bands at 3 k-points, spin-polarised): 12 to 29 min each on 16 vCPUs (Intel Xeon).", "PBEsol+U single point (24 atoms, 9 k-points, spin-polarised): 25 s on 4 vCPUs (Intel Xeon).", "PBEsol+U single point (24 atoms, 9 k-points, spin-polarised): 10 s on 16 vCPUs (Intel Xeon).", "PBEsol+U search for the lowest filling of the orbitals (24 atoms, 9 k-points, spin-polarised, light settings): 5.9 min on 4 vCPUs (Intel Xeon).", "Together these used 11 vCPU-hours."]}}